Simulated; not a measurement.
{"formula": "OsAs2", "space_group": "Pnnm", "property": "each d shell's own U and V, and the gap and moments with them", "method": {"name": "linear response for U and V in r²SCAN, starting from the crystal as relaxed in r²SCAN", "program": "dft", "settings": {"element": "Os"}, "run_in": "r²SCAN+U+V", "as_run": ["The DFT code calculated U and V by linear response in r²SCAN, without spin and with no atom moved, and repeated that until they were self-consistent."], "by_quantity": ["band gap: r²SCAN with its own U and V"], "in_general": "U, the repulsion within a d shell, and V, that with the ligands' p shells, come from their occupations' response to shifted levels, self-consistently in r²SCAN, on the ground state's structure and magnetic order. A U belongs to its functional and orbitals, here the 2+ ions'. Gaps missed measured ones by 0.4 eV on average in chlorides, bromides and chalcogenides, and 1 in oxides. MnF₂'s is over 3 eV too narrow. The DFT code calculates the states, their responses and each U and V. Our own scripts take means, gaps and orbitals' shares from its outputs, and the middle of any V that it gives only as a range.", "caveats": ["U and V are calculated, but the orbitals on which they act were chosen here partly for giving gaps nearer to some measured ones, perhaps including this crystal's."]}, "notes": ["The DFT code calculated U and V by linear response in r²SCAN, without spin and with no atom moved, and repeated that until they were self-consistent."], "structure": {"cell": {"a": 5.42, "b": 6.208, "c": 3.041}, "sites": [["Os", "2a", 0, 0, 0], ["As", "4g", 0.171, 0.3664, 0]], "relaxed_in": "r²SCAN", "starting_structure": "a measured one from the Crystallography Open Database"}, "values": {"mean_U_by_linear_response_in_r²SCAN_in_eV": 4.45, "mean_V_to_the_ligands_by_linear_response_in_r²SCAN_in_eV": 0.4, "band_gap_by_r²SCAN+U+V_in_eV": 1.05, "band_gap_by_r²SCAN+U_with_its_own_U_and_no_V_in_eV": 0.98, "largest_moment_of_an_atom_by_r²SCAN+U+V_in_μB": 0}, "notes_on_the_results": {"notes": ["U: Os 4.45 eV. V: Os–As 0.46 eV at 2.46 Å and 0.37 eV at 2.49 Å.", "Raising the d levels of one Os atom drives electrons out of its shell at 0.549 per eV with the potential held, and at 0.168 once the other electrons have responded. U is roughly the difference of those two rates' reciprocals.", "Occupations of the natural d orbitals, out of 1: Os, 6.99 electrons, 0.90, 0.88, 0.63, 0.61, 0.48 of each spin.", "Band gap: U and V give 1.05 eV, the same U alone gives 0.98 eV, and plain r²SCAN gives 0.81 eV.", "Within 0.3 eV of the k-mesh's band edges, the valence band is 85% As p and 7% Os d, and the conduction band 51% Os d and 34% As p. Here d is counted on the 2+ ions' orbitals."]}, "run_times": {"this_calculation": ["r²SCAN+U+V self-consistent Hubbard parameters by DFPT with ground states and bands (6 atoms, 24 k-points, 4-point q-mesh): 70 s on 4 vCPUs (AMD EPYC)."]}}